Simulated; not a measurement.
{"film": "amorphous In–Ga–Zn oxide (In:Ga:Zn = 1:3:2)", "defect": "one added H", "method": "Plane-wave PAW DFT in VASP 6.6.1, with the potentials In_d, Ga_d_GW, Zn, O and H, at 450 eV, in a periodic amorphous cell of about 72 metal atoms, made self-consistent at the one k-point (¼, ¼, ¼). Each run begins with a rough one in PBEsol, which in a charged cell gives a BRMIX warning, as it starts from neutral atoms. Every run is a single point at a structure that r²SCAN relaxed in our DFT code, in a cell that a learned potential had quenched. A defect's structure is a minimum from a search about one site. It needn't be the lowest there, nor its charge the stable one. The cell has one defect for about 100 O, and a uniform background cancels any charge. Its O are matched to the perfect film's by the least movement, which also names any vacant site, and a distance from the defect is from the nearest of that site and its H. r²SCAN and LAK are meta-GGAs, and HSE06 is a screened hybrid. A quadrupole coupling, as NMR sees it, is C_Q = eQV_zz/h, where V_zz is the largest principal value in size of the electric field gradient at the nucleus, with the atoms at rest and no spin. η is that tensor's asymmetry, from 0 to 1, and near 1 the sign of C_Q means little. Q is 2.85783 for ²H, −25.58 for ¹⁷O, 772 for ¹¹⁵In, 107 for ⁷¹Ga and 122 for ⁶⁷Zn, in mb (Pyykkö, Mol. Phys. 116, 1328, 2018), the last good to 8%. The cores are frozen, so their polarisation is left out. The atoms described are any H, any hydroxyl's O, the nearest metal to any H on metal and, where electrons are trapped, the nearby metal or pair of metals whose spheres gain most s electrons in r²SCAN. Beside an H, those must also match the metals that hold the electrons in our DFT code. If that leaves no O or no metal, the most changed one is added, which is that within 4 Å whose 1s level the defect moves most, up or down. In, Ga and Zn count as bonded to O within 2.65, 2.35 and 2.5 Å, and to H within 2.45, 2.2 and 2.25, and H to O within 1.3.", "film's_making": "The film is modelled by 8 cubic, periodic and stoichiometric cells of 168 atoms, with no surface and no hydrogen of their own. A learned potential cooled each from a melt, at 10 K/ps from 1,900 to 700 K, at no pressure. r²SCAN relaxed the cells to zero pressure, though a cube keeps a shear stress of about 1 GPa, and aged them: it put a vacancy (neutral, and +2) or a proton at each O, or a hydride beside each metal atom, relaxed, undid that and relaxed again, and kept any form that was over 0.04 eV lower with no O–O or metal–metal bond. A wider search can still find lower ones. A sputtered or ALD film isn't made so, and its structure may differ.", "known_errors": "Against PySCF's r²SCAN with all electrons in 11 small molecules, the gradients at In, Ga and Zn were on average 10 to 12% too small with the usual potentials, and 2 to 4% with semicore ones, which free the next s and p shells. With either they were about 4% too small at O, and 3% too large at H. In four cells of amorphous InGaZnO₄, semicore potentials raised In's by 10%, Ga's by 9% and Zn's by 4%. No value here is corrected for that. In five defects' cells with the usual potentials, a cutoff of 600 eV or four k-points moved an element's in r²SCAN by under 1% on average. No larger cell was tried, and no second code has repeated a film.", "lab_check": "Against seven measured couplings of Zn, Ga and O in crystalline oxides and hydroxides, r²SCAN's median miss was 20%, which misses our bar of 15%, LAK's 20% and HSE06's 18%. r²SCAN's were 20 to 26% too small at three Ga, 43% at the one Zn, and up to 17% too large at three O. With semicore potentials, which we tried afterwards, its median miss was 18%. We found none at In or H, or in a film.", "series": "Quadrupole couplings: added H atoms in amorphous In–Ga–Zn oxide (In:Ga:Zn = 1:3:2)", "cell": {"name": "cell 6, site 122", "atoms_with_no_defect": "In12 Ga36 Zn24 O96", "side_Å": 12.77, "film's_density_g/cm³": 5.48}, "charge": "−1", "hydrogen_is": "H on metal", "atoms_within_4_Å_of_the_defect_or_described_below,_by_their_numbers_in_this_cell,_xyz_in_Å": "H 168: 0.00 0.00 0.00; Ga 13: -1.26 0.71 -0.56; O 112: 2.26 -0.21 0.44; Zn 54: 0.59 -0.75 2.11; Zn 50: -1.24 -2.07 0.06; O 81: -1.27 -1.19 1.81; O 122: 0.39 -2.37 -1.07; Ga 34: 2.00 -1.52 -0.86; O 94: -1.38 0.14 -2.41; O 105: -0.92 2.45 -1.01; O 119: -2.62 0.91 0.65; O 108: 2.12 -0.18 -2.19; Zn 48: 2.65 1.29 -0.95; Ga 32: 0.34 3.33 -0.07; Zn 60: -0.56 -1.56 -3.04; O 87: 1.76 0.54 2.99; O 142: 0.24 3.05 1.76; Ga 28: -2.62 0.16 2.38; Zn 61: -0.82 2.02 -2.97; O 161: -2.51 -2.41 -1.32; O 88: 1.14 -2.61 2.46; O 111: 2.02 3.10 -0.79; O 121: -1.38 1.09 3.47", "about_this_form": ["This form came from a search for H on metal, which usually isn't the lowest at this charge: in r²SCAN a hydroxyl beside a metal–metal bond is often lower."], "nuclei": [{"nucleus": "²H of atom 168", "is": "an H on metal", "neighbours_(and_how_many_O_each_metal_has)": "Ga at 1.55 Å (3 O); nearest O at 2.32 and 2.51 Å", "C_Q_MHz": {"r²SCAN": 0.076, "LAK": 0.08, "HSE06": 0.077}, "η": {"r²SCAN": 0.04, "LAK": 0.04, "HSE06": 0.03}}, {"nucleus": "¹⁷O of atom 81", "is": "the most changed O within 4 Å", "neighbours_(and_how_many_O_each_metal_has)": "Zn at 1.93 Å (4 O), Zn at 1.96 Å (4 O), Ga at 2.00 Å (5 O), Ga at 2.08 Å (5 O)", "from_the_defect_Å": 2.51, "in_the_perfect_film": "Ga at 1.85 Å (4 O), Zn at 1.90 Å (4 O), Zn at 1.91 Å (4 O)", "moved_from_there_Å": 1.14, "in_the_perfect_film_in_r²SCAN": {"C_Q_MHz": -3.47, "η": 0.61}, "C_Q_MHz": {"r²SCAN": 2.29, "LAK": 2.21, "HSE06": 2.28}, "η": {"r²SCAN": 0.78, "LAK": 0.81, "HSE06": 0.79}}, {"nucleus": "⁷¹Ga of atom 13", "is": "the nearest metal to an H on metal", "neighbours": "O at 1.83, 1.83 and 1.94 Å; H at 1.55 Å; nearest metal Zn at 2.78 Å", "from_the_defect_Å": 1.55, "in_the_perfect_film": "O at 1.80, 1.83, 1.85 and 1.93 Å; nearest metal Zn at 2.78 Å", "moved_from_there_Å": 0.24, "in_the_perfect_film_in_r²SCAN": {"C_Q_MHz": -20.2, "η": 0.54}, "C_Q_MHz": {"r²SCAN": 22.8, "LAK": 22.9, "HSE06": 23.7}, "η": {"r²SCAN": 0.65, "LAK": 0.65, "HSE06": 0.64}}], "other_atoms_within_4_Å": {"columns": "the atom (and its neighbours), its distance from the defect in Å, C_Q in MHz in the perfect film in r²SCAN, the same here in r²SCAN, LAK and HSE06, and η here in r²SCAN", "rows": ["O 112 (GaZn3) 2.32 2.61 2.87 2.78 2.96 0.82", "Zn 54 (4 O) 2.32 22.6 31.9 32.7 32.6 0.74", "Zn 50 (4 O) 2.41 22.0 -21.7 -22.0 -22.7 0.65", "O 122 (Ga2Zn2) 2.63 -2.78 3.25 3.06 3.37 0.71", "Ga 34 (4 O) 2.66 19.0 17.9 17.8 18.5 0.46", "O 94 (InGaZn2) 2.78 -2.82 -1.75 -1.74 -1.82 0.85", "O 105 (Ga2Zn) 2.81 3.91 -3.16 -2.93 -3.31 0.97", "O 119 (Ga2Zn) 2.85 -3.73 -4.10 -3.92 -4.25 0.95", "O 108 (Ga2Zn) 3.06 4.54 4.43 4.15 4.59 0.96", "Zn 48 (4 O) 3.10 23.7 20.4 20.8 20.8 0.85", "Ga 32 (4 O) 3.35 7.5 -8.6 -8.5 -8.9 0.69", "Zn 60 (5 O) 3.46 15.6 -18.7 -19.1 -19.1 0.87", "O 87 (Ga2Zn2) 3.51 3.21 3.45 3.30 3.56 0.29", "O 142 (Ga2Zn) 3.53 5.67 5.60 5.22 5.80 0.49", "Ga 28 (5 O, was 4 O) 3.54 25.5 -12.6 -12.7 -13.0 0.76", "Zn 61 (4 O) 3.68 24.7 27.2 27.7 27.6 0.56", "O 161 (GaZn2, was GaZn3) 3.72 3.46 3.89 3.71 3.95 0.14", "O 88 (InGaZn) 3.77 6.60 6.41 6.04 6.61 0.18", "O 111 (Ga2Zn) 3.78 4.75 5.32 5.03 5.48 0.30", "O 121 (Ga2Zn) 3.89 4.47 4.61 4.37 4.75 0.42"]}, "run_times": ["r²SCAN ground state, with core levels and field gradients, in VASP, 2 runs (168 to 169 atoms): 1,035 to 1,169 s each on 16 vCPUs (AMD EPYC).", "LAK ground state, with core levels and field gradients, in VASP (169 atoms): 993 s on 16 vCPUs (AMD EPYC).", "HSE06 ground state, with core levels and field gradients, in VASP (169 atoms): 3,087 s on 16 vCPUs (AMD EPYC)."]}